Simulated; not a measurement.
{"formula": "Ti4AgIn5", "space_group": "P4/mmm", "property": "surface energy and work function", "of": {"face": "(1 0 0)", "terminations": ["Ti (out of Ti4Ag), with 2 In (out of 5 In) at 1.50 Å, Ti3Ag (out of Ti4Ag) at 3.00 Å and 5 In at 4.51 Å beneath it as cut", "Ti (out of Ti4Ag), with 3 In (out of 5 In) at 1.50 Å, Ti3Ag (out of Ti4Ag) at 3.00 Å and 5 In at 4.51 Å beneath it as cut"]}, "method": {"name": "r²SCAN on a slab", "program": "dft"}, "notes": ["The cut isn't flat, but goes round some atoms.", "The slab's two sides differ, so its energy and stress are their means, and any pair of numbers is in the order of the terminations.", "The slab is bare and stoichiometric. A learned potential (PET-OMat) chose its cut and starting positions, from which r²SCAN relaxed it, with its middle held."], "caution": "Some of these results are doubtful; see the notes after them.", "values": {"mean_surface_energy_J_per_m2": null, "work_function_eV": null}, "structure": {"cell": {"a": 3.004, "c": 21.314}, "sites": [["Ti", "2g", 0, 0, 0.1996], ["Ti", "2g", 0, 0, 0.3994], ["Ag", "1a", 0, 0, 0], ["In", "1d", 0.5, 0.5, 0.5], ["In", "2h", 0.5, 0.5, 0.101], ["In", "2h", 0.5, 0.5, 0.2998]], "relaxed_in": "r²SCAN", "starting_structure": "a calculated one from the Alexandria database", "slab": {"atoms": 80, "thickness_A": 12.0, "surface_cell": {"a": 6.01, "b": 21.52, "gamma": 98.0}}}, "ground_state": {"method": "r²SCAN", "program": "dft", "energy_above_hull_meV_per_atom": 27, "magnetic_order": "antiferromagnetic"}, "notes_on_the_results": {"notes": ["The slab, or the cell that it's set against, may not have kept the crystal's state of spins and orbitals. So its figures are unreliable, and none is given as a value.", "The cut breaks 25.0 Ti–In (2.99 to 3.02 Å), 7.8 In–In (3.00 Å), 6.2 Ag–In (3.03 Å), 6.2 Ti–Ti (3.00 Å) and 1.6 Ag–Ag (3.00 Å) bonds per nm², for the two new faces together.", "The remaining notes are on the crystal's structure and ground state.", "Only some starts reach its moments, and DFT often gives such a metal moments that the real one lacks, so this one's may not be real."], "on_the_method": {"known_error": "None applies, since it gives no value."}}, "run_times": {"this_property": ["The learned potential PET-OMat, first guess at the structure, which DFT may not use (20 atoms): 6 s on 4 vCPUs (AMD EPYC).", "The learned potential PET-OMat, screening and relaxations of candidate slabs, 5 runs: from 9 s (at most 96 atoms) to 2.0 min (at most 96 atoms, 7 faces) on 16 vCPUs, summing to 4.7 min.", "r²SCAN relaxation in a fixed cell, 4 runs (spin-polarised, cell with vacuum): from 27 s (20 atoms, 81 k-points, 4 steps) to 20 min (80 atoms, 12 k-points, 6 steps) on 16 vCPUs (Intel Xeon), summing to 31 min.", "r²SCAN relaxation in a fixed cell (80 atoms, 12 k-points, spin-polarised, cell with vacuum, 5 steps): 7.0 min on 32 vCPUs (Intel Xeon).", "r²SCAN single point, 8 runs (spin-polarised): from 69 s (20 atoms, 169 k-points, cell with vacuum) to 22 min (80 atoms, 27 k-points, cell with vacuum) on 16 vCPUs, summing to 60 min.", "r²SCAN single point, with its SCF unconverged, 2 runs (80 atoms, 27 k-points, spin-polarised, cell with vacuum): 2.8 to 5.3 h each on 32 vCPUs (Intel Xeon).", "r²SCAN single point, out of memory (80 atoms, 27 k-points, spin-polarised, cell with vacuum): 5 s on 32 vCPUs (Intel Xeon).", "Together these used 291 vCPU-hours.", "These runs were for 5 cuts of its faces together."]}}